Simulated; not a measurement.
{"formula": "FeB", "space_group": "Pnma", "property": "magnetocrystalline anisotropy and orbital moments", "method": {"name": "r²SCAN with spin–orbit coupling, in the projected form, by second variation, summed by tetrahedra, without the spins' canting", "program": "dft", "known_error": "On 20 ferromagnetic metals in our tests, given their measured structures and orders, it had the measured easy direction for 16 and the anisotropy constant within a factor of two for 10, but another order can reverse its sign. r²SCAN has no unique form for spins that can tilt. On 60 random magnets with small cells, in the DFT code but with smearing, older PAW data and coarser k-meshes, the spin–orbit part in its multicollinear form, which we trust less, differed from the projected form's by a median of 21%, and had the other sign for 6."}, "notes": ["In the calculated order, spins are parallel out to 2.61 Å, and opposed in half of the Fe–Fe pairs at 2.65 Å and in 1/4 at 2.93 Å. The real crystal's pattern can be another.", "The anisotropy is for 0 K, and includes the dipolar energy. We haven't tested the orbital moments against measurements.", "The remaining notes are on the crystal's structure and ground state.", "A real form can lie above another if it is made at high pressure or temperature. DFT can also misrank two forms, as r²SCAN puts rutile above anatase, and hcp Co above bcc.", "r²SCAN puts the magnetic metals Cr, Fe and Co too low in energy beside many of their compounds, so one that has been made can seem unstable, most of all where that element is among its competing phases.", "r²SCAN can give a metal moments that are too large, or that the real one lacks, and can choose the wrong order."], "caution": "The crystal's structure or ground state is in some doubt; see the notes after the results.", "values": {"anisotropy_constant_MJ_per_m3": 0.33, "anisotropy_energy_meV_per_magnetic_atom": 0.034, "easy_axis": "b", "hard_axis": "[1 0 −0.03]", "direction_is_clear_of_the_k_point_error": true, "orbital_moments_μB": {"spins along b": {"Fe": 0.032}, "spins along [0.01 0 1]": {"Fe": 0.032}}}, "structure": {"cell": {"a": 5.488, "b": 2.926, "c": 4.05}, "sites": [["Fe", "4c", 0.1806, 0.25, 0.1207], ["B", "4c", 0.0357, 0.25, 0.6156]], "relaxed_in": "r²SCAN", "starting_structure": "a measured one from the Crystallography Open Database"}, "measured": ["The measured magnetocrystalline anisotropy constant is 0.4 MJ/m³, an effective constant for the orthorhombic crystal, at room temperature (quoted by Snarski-Adamski and Werwiński, arXiv:2403.00138, 2024)."], "ground_state": {"method": "r²SCAN", "program": "dft", "energy_above_hull_meV_per_atom": 20, "magnetic_order": "antiferromagnetic"}, "notes_on_the_results": {"notes": ["Spin–orbit coupling is added to the collinear state by second variation. In r²SCAN the spin moments within atomic spheres are Fe ±2.20 and ±1.90; B ±0.05 and ±0.03 μB.", "The easiest direction is b. Spins along [0.01 0 1] cost 0.0335 meV per magnetic atom more, and along [1 0 −0.03], the hardest, 0.1190. The barrier between the first two is K = 0.330 MJ/m³, to within about 0.020 from the k-points and how they are summed. The order has less symmetry than the crystal, and these directions are for one of its domains.", "In meV per magnetic atom, the energy along [0.01 0 1] less that along b is made of +0.0288 from spin–orbit coupling in second variation with smearing, +0.0040 from removing the smearing and +0.0007 from the dipolar fields between the atoms (without a sample's shape). Half the change in each element's spin–orbit energy is Fe +0.0288, B +0.0001. That splits what two elements cause together equally between them, and would add up to the first part if second order were exact.", "Orbital moments are means over a site's atoms, projected on orthogonalised (Löwdin) atomic orbitals, in second variation, and positive where parallel to the atom's spin.", "The dipolar part is summed over the spin density of the run without spin–orbit coupling. It leaves out each atom's field on itself, taking an atom to be all the points that lie nearest to it. With touching spheres as the atoms, it would be +0.0015 meV per magnetic atom, in place of +0.0007.", "In its projected form, r²SCAN sees the spin density only along the direction that is being tested, so a tilt of the spins away from that direction has no exchange field. Symmetry lets the spins cant when they lie along some of these directions. The projected form leaves out the energy of that canting, which can exceed the whole anisotropy, and reverse its sign.", "The finest k-mesh has 2,880 points. The directions' energies are summed on it by tetrahedra, which have no smearing but converge more slowly with the k-mesh. The density, the spin and orbital moments and the elements' shares have a Gaussian smearing of 0.1 eV. The PAW data and the cutoff, of 561 eV, are the defaults of the DFT code.", "The remaining notes are on the crystal's structure and ground state.", "The crystal lies 20 meV per atom above another structure of this formula, one from the Materials Project in space group Cmcm.", "In its magnetic order, a distortion strains the crystal by up to 0.3% and shifts atoms by up to 0.04 Å, which is averaged out in the structure that is given."]}, "run_times": {"this_property": ["r²SCAN single point (16 atoms, 360 k-points, spin-polarised): 30 s on 8 vCPUs (Intel Xeon).", "NumPy and SciPy, dipolar sum over the spin density: 8 s on 8 vCPUs (Intel Xeon).", "r²SCAN single point with force-theorem magnetic anisotropy, continued from the converged state (16 atoms, 360 k-points, 2,880-point k-mesh for the non-self-consistent bands, spin-polarised): 12 min on 8 vCPUs (Intel Xeon).", "Together these used 1.7 vCPU-hours."]}}